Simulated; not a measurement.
{"formula": "Li4Y3BiSe8", "space_group": "R-3m", "property": "phonon spectrum", "method": {"name": "harmonic phonons by finite displacements in r²SCAN", "program": "The DFT code for the forces and phonopy 4.13 for the interpolation, with our own scripts for the force constants and sums", "known_error": "In our tests of r²SCAN on insulators without moments, the highest optical frequency at Γ, without any longitudinal shift, was typically 1.3% from the measured one (91 crystals) and the entropy at 298 K 1.2% (62), with nine in ten within about 6 and 4%, but one soft polar mode was 30% too low."}, "notes": ["The force constants are from frozen waves at 4 distinct wavevectors, on a superlattice that is at least 16 Å across.", "The LO–TO splitting is from Born charges and ε∞ found by perturbation theory with r²SCAN.", "The optical frequencies at Γ are without the shift of the longitudinal modes.", "The sums over the modes are given whether or not the crystal survives to each temperature, and leave out anharmonicity and thermal expansion.", "An instability between the calculated wavevectors could be missed, as could a weak one to a uniform strain.", "The Debye temperature is that of a Debye spectrum with the same mean frequency, and can lie far from the usual one, which rests on the sound waves.", "The dispersion's lines are in the reciprocal axes of the conventional cell, and run from Γ up to the wave that doubles the primitive cell. A point with * is interpolated, which is least sure for the lowest branches, and can make a real mode imaginary. At ζ = 0 the longitudinal modes have their shift for that direction.", "Wavevectors q are in the reciprocal axes of the conventional cell.", "The vibrations are calculated without spin–orbit coupling, which can shift them with such heavy atoms.", "The remaining notes are on the crystal's structure and ground state.", "Without spin–orbit coupling, the gap in r²SCAN of a compound of Pb, Bi or Po can be far wider than the real one, as it is in PbTe and Bi₂Te₃.", "With spin–orbit coupling a gap in r²SCAN is usually too narrow, so it needn't be nearer the real one than the gap without."], "values": {"has_imaginary_modes": false, "highest_frequency_cm-1": 309, "optical_frequencies_at_gamma_cm-1": [48, 59, 59, 68, 68, 78, 97, 97, 104, 115, 115, 123, 123, 124, 124, 125, 126, 126, 132, 132, 134, 134, 135, 148, 148, 149, 149, 152, 153, 158, 158, 162, 162, 164, 164, 167, 168, 168, 170, 170, 175, 248, 248, 250, 265], "highest_longitudinal_frequency_at_gamma_cm-1": 308, "frequencies_at_zone_boundary_cm-1": {"q = (0, 0, 3/2)": [33, 33, 58, 68, 68, 69, 75, 79, 79, 101, 101, 110, 110, 111, 111, 117, 124, 127, 127, 135, 136, 137, 137, 142, 143, 143, 147, 147, 148, 149, 156, 158, 158, 163, 163, 164, 164, 173, 173, 178, 194, 194, 204, 212, 213, 213, 229, 309], "q = (1/2, 0, 1/2)": [45, 51, 51, 57, 57, 66, 70, 89, 91, 94, 99, 101, 103, 108, 117, 122, 126, 131, 132, 136, 137, 137, 139, 140, 142, 143, 144, 147, 148, 148, 153, 159, 159, 161, 162, 163, 167, 168, 170, 178, 199, 201, 209, 210, 214, 218, 253, 268], "q = (0, 1/2, 1)": [46, 51, 53, 60, 65, 67, 75, 88, 91, 93, 96, 107, 108, 115, 117, 122, 124, 125, 131, 135, 137, 137, 139, 143, 147, 147, 150, 151, 152, 153, 155, 157, 158, 159, 160, 160, 161, 161, 165, 167, 183, 186, 202, 210, 214, 224, 229, 236]}, "dispersion_cm-1": {"(ζ, 0, 0)": {"ζ = 0": [0, 0, 0, 48, 59, 62, 68, 69, 78, 97, 101, 104, 115, 118, 123, 123, 124, 124, 125, 126, 126, 132, 133, 134, 134, 135, 148, 149, 149, 152, 153, 158, 158, 162, 162, 164, 164, 167, 168, 168, 170, 170, 175, 242, 248, 250, 265, 266], "ζ = 3/4*": [38, 48, 57, 58, 66, 71, 72, 72, 84, 97, 102, 105, 109, 113, 116, 120, 124, 124, 130, 134, 135, 136, 139, 140, 141, 142, 148, 151, 152, 153, 156, 158, 159, 161, 161, 162, 166, 168, 168, 174, 183, 188, 195, 218, 219, 225, 242, 280], "ζ = 3/2": [46, 51, 53, 60, 65, 67, 75, 88, 91, 93, 96, 107, 108, 115, 117, 122, 124, 125, 131, 135, 137, 137, 139, 143, 147, 147, 150, 151, 152, 153, 155, 157, 158, 159, 160, 160, 161, 161, 165, 167, 183, 186, 202, 210, 214, 224, 229, 236]}, "(ζ, ζ, 0)": {"ζ = 0": [0, 0, 0, 48, 59, 62, 68, 69, 78, 97, 101, 104, 115, 118, 123, 123, 124, 124, 125, 126, 126, 132, 133, 134, 134, 135, 148, 149, 149, 152, 153, 158, 158, 162, 162, 164, 164, 167, 168, 168, 170, 170, 175, 242, 248, 250, 265, 266], "ζ = 1/3*": [47, 55, 56, 60, 62, 68, 73, 85, 87, 94, 101, 104, 106, 113, 113, 124, 126, 131, 132, 134, 135, 138, 139, 140, 143, 144, 145, 151, 151, 154, 156, 157, 157, 158, 161, 161, 162, 163, 167, 176, 198, 198, 203, 209, 209, 231, 231, 246], "ζ = 1/2": [46, 51, 53, 60, 65, 67, 75, 88, 91, 93, 96, 107, 108, 115, 117, 122, 124, 125, 131, 135, 137, 137, 139, 143, 147, 147, 150, 151, 152, 153, 155, 157, 158, 159, 160, 160, 161, 161, 165, 167, 183, 186, 202, 210, 214, 224, 229, 236]}, "(0, 0, ζ)": {"ζ = 0": [0, 0, 0, 50, 59, 59, 68, 68, 78, 97, 97, 110, 115, 115, 123, 123, 124, 125, 126, 126, 126, 132, 132, 134, 134, 135, 148, 148, 149, 149, 152, 158, 158, 159, 162, 164, 164, 167, 168, 168, 170, 170, 175, 225, 248, 248, 262, 308], "ζ = 3/4*": [22, 22, 44, 57, 64, 64, 74, 74, 76, 99, 99, 110, 110, 112, 116, 116, 125, 125, 127, 127, 134, 134, 138, 138, 140, 140, 148, 148, 150, 154, 154, 156, 162, 162, 162, 166, 167, 167, 171, 171, 172, 172, 179, 225, 236, 236, 248, 309], "ζ = 3/2": [33, 33, 58, 68, 68, 69, 75, 79, 79, 101, 101, 110, 110, 111, 111, 117, 124, 127, 127, 135, 136, 137, 137, 142, 143, 143, 147, 147, 148, 149, 156, 158, 158, 163, 163, 164, 164, 173, 173, 178, 194, 194, 204, 212, 213, 213, 229, 309]}}, "density_of_states": {"bin_width_cm-1": 20, "percent_of_modes": [0, 1, 6, 9, 6, 10, 17, 21, 14, 4, 4, 4, 2, 1, 0, 0]}, "mean_frequency_cm-1": 138, "mean_frequency_by_element_cm-1": {"Li": 173, "Y": 139, "Bi": 78, "Se": 128}, "debye_temperature_of_the_mean_frequency_K": 265, "widest_gap_cm-1": 0, "zero_point_energy_meV_per_atom": 25.7, "vibrational_free_energy_meV_per_atom": {"50 K": 25, "100 K": 20, "200 K": -2, "298 K": -36, "600 K": -183, "1000 K": -438}, "vibrational_entropy_J_per_K_mol_atoms": {"50 K": 4.4, "100 K": 13.8, "200 K": 28.2, "298 K": 37.6, "600 K": 54.6, "1000 K": 67.3}, "isochoric_heat_capacity_J_per_K_mol_atoms": {"50 K": 8.9, "100 K": 17.9, "200 K": 22.8, "298 K": 23.9, "600 K": 24.7, "1000 K": 24.9}, "isochoric_specific_heat_at_298_K_J_per_g_K": 0.337, "mean_on_site_force_constant_N_per_m": {"Li": 13, "Y": 120, "Bi": 102, "Se": 84}, "rms_displacement_along_one_axis_at_298_K_Å": {"Li": 0.211, "Y": 0.098, "Bi": 0.103, "Se": 0.099}, "rms_displacement_along_one_axis_at_0_K_Å": {"Li": 0.122, "Y": 0.042, "Bi": 0.036, "Se": 0.044}, "rms_displacement_by_axis_at_298_K_Å": {"Li": {"c": 0.191, "perpendicular to c": 0.22}, "Y": {"c": 0.111, "perpendicular to c": 0.091}, "Bi": {"c": 0.113, "perpendicular to c": 0.097}, "Se": {"c": 0.1, "perpendicular to c": 0.099}}}, "structure": {"cell": {"a": 8.167, "c": 19.551}, "sites": [["Li", "3a", 0, 0, 0], ["Li", "9e", 0.5, 0, 0], ["Y", "9d", 0.5, 0, 0.5], ["Bi", "3b", 0, 0, 0.5], ["Se", "6c", 0, 0, 0.25], ["Se", "18h", 0.1641, 0.8359, 0.0817]], "relaxed_in": "r²SCAN", "starting_structure": "a calculated one from the Alexandria database"}, "ground_state": {"method": "r²SCAN", "program": "dft", "energy_above_hull_meV_per_atom": 4, "magnetic_order": "none"}, "notes_on_the_results": {"notes": ["The zone's boundary is listed only where a wave doubles the cell. The softest mode there has 53% of its kinetic energy on Se, 27% on Y and 20% on Bi, and moves the atoms mostly perpendicular to c.", "The spectrum has no gap wider than 6 cm⁻¹."]}, "run_times": {"this_property": ["r²SCAN single point (16 atoms, 4×4×4 k-mesh): 25 s on 4 vCPUs (Intel Xeon).", "r²SCAN single point, 54 runs: from 8 s (16 atoms, 4×4×4 k-mesh) to 53 s (32 atoms, 32 k-points) on 16 vCPUs, summing to 16 min.", "r²SCAN DFPT permittivity and Born charges with their ground state (16 atoms, 50 k-points, further k-points of its own for the field's response): 27 s on 16 vCPUs (Intel Xeon).", "phonopy, phonon spectrum and thermal properties from given force constants (16 atoms): 3 s on 4 vCPUs (AMD EPYC).", "phonopy, phonon density of states from given force constants (16 atoms): 2 s on 4 vCPUs (AMD EPYC).", "phonopy, phonon dispersion from given force constants (16 atoms): 2 s on 4 vCPUs (AMD EPYC).", "Together these used 4.3 vCPU-hours."]}}